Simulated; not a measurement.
{"formula": "Ce4MnBr5", "space_group": "C2/m", "property": "orbital make-up of the electronic states", "method": {"name": "r²SCAN+rVV10, with Löwdin's projections of the states", "program": "our DFT code", "known_error": "In our tests on 61 crystals, our DFT code and VASP agreed within 0.05 eV on a centre and 1 point on a share nine times in ten, but another choice of orbitals often changes a share by 10 to 60% of itself, and typically moves a centre by 0.1 eV, or by 0.3 for an early metal's d and 0.7 for a metal's p."}, "notes": ["Our DFT code projects the states on free atoms' orbitals, made orthogonal by Löwdin's method, and our own script averages over energy, so counts and shares are approximate.", "A shell's centre is the mean energy of the middle 80% of its filled states, over all its element's atoms, and its marks are the means around their 10% and 90% points. Its count includes its share of the bonds, so a formally empty shell has one too.", "Energies are from the valence-band top, and states are counted down to −12 eV, or −17 for Ce 5d and Br 4p. A shell may have gaps between its marks, so its centre is a mean and needn't be a level. Weight in a distant band can pull a mark far out, and the centre too.", "The shares of the highest filled and the lowest empty state are means over any states that are degenerate with them. Those within 0.3 eV can differ, since a flatter band nearby can outweigh that state.", "The rest of the states lies in shells that aren't named, such as most elements' outer s, or in no orbital, as between the atoms. Most metals' empty p shells aren't projected on, so their neighbours' counts and shares take in part of that weight.", "The d shell of Ce is wide enough to take in part of the neighbours' states, so its weight in the filled states can be too high.", "These states are calculated without spin–orbit coupling, which would split Br 4p and Ce 4f.", "The remaining notes are on the crystal's structure and ground state.", "r²SCAN leaves the 4f electron of trivalent Ce at the Fermi level, which can make an insulator a metal. A partly filled 4f shell has several states in r²SCAN, and a calculation can end in one that is up to 0.1 eV per atom above the lowest.", "Beside the open 4f shell of trivalent Ce, Eu or Yb, the gap in r²SCAN+rVV10 usually opens at the 4f levels, and was 4 to 8 times too narrow in our tests on five oxides.", "r²SCAN+rVV10 can choose the wrong magnetic order, or give one to a crystal that really has none."], "caution": "The crystal's structure or ground state is in some doubt; see the notes after the results.", "structure": {"cell": {"a": 17.889, "b": 4.247, "c": 9.03, "beta": 108.14}, "sites": [["Ce", "4i", 0.1416, 0, 0.0709], ["Ce", "4i", 0.5105, 0, 0.2491], ["Mn", "2a", 0, 0, 0], ["Br", "2c", 0, 0, 0.5], ["Br", "4i", 0.3328, 0, 0.1595], ["Br", "4i", 0.3163, 0, 0.6726]], "relaxed_in": "r²SCAN+rVV10", "starting_structure": "a calculated one from the Alexandria database"}, "values": {"filled_shells": {"Ce 5d": {"electrons_per_atom": 2.0, "centre_eV": -2.27, "lower_mark_eV": -5.9, "upper_mark_eV": -0.2}, "Ce 4f": {"electrons_per_atom": 1.2, "centre_eV": -0.35, "lower_mark_eV": -1.5, "upper_mark_eV": -0.1}, "Mn 3d": {"electrons_per_atom": 5.7, "centre_eV": -1.74, "lower_mark_eV": -2.2, "upper_mark_eV": -0.5}, "Br 4p": {"electrons_per_atom": 5.3, "centre_eV": -5.12, "lower_mark_eV": -5.9, "upper_mark_eV": -4.4}}, "shares_within_0.3_eV_of_the_valence_band_top_percent": {"Ce 4f": 52, "Ce 5d": 33, "Mn 3d": 8, "Br 4p": 1, "the rest": 6}, "shares_within_0.3_eV_of_the_conduction_band_bottom_percent": {"Ce 4f": 77, "Ce 5d": 15, "Mn 3d": 3, "Br 4p": 2, "the rest": 4}, "shares_of_the_highest_filled_state_percent": {"Ce 5d": 76, "Ce 4f": 9, "Br 4p": 3, "the rest": 11}, "shares_of_the_lowest_empty_state_percent": {"Ce 4f": 42, "Ce 5d": 38, "Br 4p": 7, "the rest": 14}}, "ground_state": {"method": "r²SCAN+rVV10", "program": "our DFT code", "energy_above_hull_meV_per_atom": 66, "magnetic_order": "antiferromagnetic"}, "notes_on_the_results": {"notes": ["The remaining notes are on the crystal's structure and ground state.", "In its magnetic order, a distortion strains the crystal by up to 0.3% and shifts atoms by up to 0.02 Å, which is averaged out in the structure that is given."]}, "run_times": {"this_property": ["Our DFT code, r²SCAN+rVV10 single point with density of states (20 atoms, 4×4×4 k-mesh, 392-point k-mesh for the density of states, spin-polarised): 63 min on 16 vCPUs (Intel Xeon).", "Our DFT code, r²SCAN+rVV10 single point with density of states (20 atoms, 150 k-points, 392-point k-mesh for the density of states, spin-polarised): 16 min on 32 vCPUs (Intel Xeon).", "Our DFT code, r²SCAN+rVV10 single point with density of states, with its SCF unconverged (20 atoms, 150 k-points, 392-point k-mesh for the density of states, spin-polarised): 11 min on 16 vCPUs (Intel Xeon).", "Together these used 29 vCPU-hours."]}}